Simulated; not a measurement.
{"formula": "LaCu2Ge2", "space_group": "I4/mmm", "property": "optical response and colour of a metal", "method": {"name": "r²SCAN", "program": "dft", "known_error": "In our tests on 21 metals, its reflectance near 633 nm missed the measured one by 4 percentage points in the median, but by 19 to 28 in copper, TiN and AuAl₂, and in an earlier test by 38 in VN."}, "notes": ["The spectrum is that of independent particles, without local fields or spin–orbit coupling. The free electrons' damping isn't calculated, but taken as 0.1 eV. The transitions between bands are smeared by 0.1 eV, and their lifetimes, which would smooth peaks and dips, are left out.", "A reflectance is a flat surface's at normal incidence, and the colour is that of its mirror reflection in daylight. They and ε are means over polarisations. The film is free-standing and has that mean ε, and the sunlight is AM1.5G. The sphere is far smaller than the wavelength, and a value for a range is a mean over photon energy.", "r²SCAN puts the filled d bands of Cu too high, so any transitions from them begin too low, in a true metal by some tenths of an eV. r²SCAN misplaces the f levels of La, so the transitions from or to them are unreliable.", "The lowest plasmon is taken as the first energy at which ε₁ rises through zero with an ε₂ under 2, or under 5 if that zero is sharp. The strongest peak of energy loss can lie far higher. Over 8 eV ε₁ often grazes zero, so the plasmon can be many eV wide, and another zero could have counted. Its energy hasn't been tested against measurement."], "caution": "The crystal's structure or ground state is in some doubt; see the notes after the results.", "structure": {"cell": {"a": 4.224, "c": 10.136}, "sites": [["La", "2a", 0, 0, 0], ["Cu", "4d", 0, 0.5, 0.25], ["Ge", "4e", 0, 0, 0.3743]], "relaxed_in": "r²SCAN", "starting_structure": "a calculated one from the Materials Project"}, "values": {"unscreened_plasma_energy_of_free_electrons_eV": 5.03, "least_unscreened_plasma_energy_over_polarisations_eV": 4.9, "polarisation_of_plasmon_and_onset": "none, as they are those of the mean ε", "lowest_plasmon_eV": 14.92, "interband_onset_eV": null, "reflectance_percent": {"450 nm": 48, "550 nm": 47, "633 nm": 47, "650 nm": 48}, "permittivity_at_633_nm": {"ε1": 2.2, "ε2": 15}, "interband_ε2": {"0.5 eV": 10, "0.75 eV": 19, "1 eV": 24, "1.25 eV": 23, "1.5 eV": 17, "2 eV": 15, "3 eV": 14, "5 eV": 10}, "colour_CIELAB": {"L*": 74, "a*": 0, "b*": -1, "C*": 1}, "sunlight_absorbed_by_an_opaque_piece_percent": 46, "daylight_through_a_10_nm_film_percent": 29, "width_of_hyperbolic_range_eV": 0.0, "absorption_of_a_small_sphere_in_water_um2_per_um3": {"400 to 700 nm": 15, "700 to 1350 nm": 7.0}, "mean_interband_ε2_from_800_to_2500_nm": 20}, "ground_state": {"method": "r²SCAN", "program": "dft", "energy_above_hull_meV_per_atom": 0, "magnetic_order": "none"}, "notes_on_the_results": {"notes": ["The free electrons' plasma energy is 5.03 eV (4.9 across c and 5.3 along c). The mean ε₁ first rises through zero at 1.62 eV, but with an ε₂ of 16 that is too damped to count as a plasmon. The lowest zero that is sharp, or has little loss, is the plasmon at 14.92 eV.", "Up to 8 eV, the mean ε₂ of the transitions between bands has local peaks of 24 at 1.0 eV and 10 at 5.0 eV. It is already over 1 at 0.3 eV, the lowest energy that is looked at, so no onset is given. A clear window, in which it stays under 1 just above the plasmon, is looked for only where the plasmon lies under 5 eV.", "At 633 nm, by axis, ε is 4.7 + 14i across c and −2.7 + 19i along c. Depending on the polarisation, it reflects 43% across c and 55% along c, a contrast of 12 points.", "The absorption of a small sphere of it in water has no strong, clear peak between 0.5 and 5 eV, but rises to 47 μm² per μm³ by 5 eV. The sphere's plasmon needs ε₁ near −3.5 and a small ε₂.", "From 1.52 eV to 3.36 eV, ε₁ is negative for one polarisation and positive for another, and that is the widest of several such stretches. But to count as hyperbolic it has to be larger in size than ε₂ in both, and no such range is 0.05 eV wide. Within that stretch it comes nearest at 1.65 eV, where ε is 3.1 + 14i across c and −4.9 + 21i along c.", "The remaining notes are on the crystal's structure and ground state.", "Learned potentials relaxed some other structures of this formula and put them higher, and DFT didn't calculate them, so one may still be lower."]}, "run_times": {"this_property": ["r²SCAN single point with independent-particle optics (5 atoms, 600 k-points, 40 empty bands): 2.3 min on 4 vCPUs (AMD EPYC)."]}}